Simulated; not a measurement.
{"formula": "RbPmTe2", "space_group": "R-3m", "property": "band gap", "method": {"name": "HSE06, without phonons or spin–orbit coupling, but for the values that name the coupling", "program": "our DFT code", "known_error": "In our tests on six semiconductors with 4f electrons in the core, HSE06's gap was narrower than the measured one, mostly an edge of absorption, by 0.35 eV on average and by up to 0.6."}, "notes": ["Real 4f levels can lie within the gap, and absorb light below it.", "Coordinates of k are in the reciprocal axes of the conventional cell.", "The remaining notes are on the crystal's structure and ground state.", "Pm is calculated as trivalent, with its 4f electrons held in the core, so their moment and levels are left out. Its PAW file is pslibrary's, regenerated with an added f projector that was set by agreement with VASP.", "The ground state's values with spin–orbit coupling are our DFT code's without it, plus the changes that VASP finds in r²SCAN, since our DFT code can't add it with our PAW files that hold 4f electrons in the core."], "caution": "The crystal's structure or ground state is in some doubt; see the notes after the results.", "structure": {"cell": {"a": 4.58, "c": 25.342}, "sites": [["Rb", "3a", 0, 0, 0], ["Pm", "3b", 0, 0, 0.5], ["Te", "6c", 0, 0, 0.2356]], "relaxed_in": "r²SCAN+rVV10", "starting_structure": "a calculated one from the Alexandria database"}, "values": {"band_gap_eV": 1.9, "gap_type": "indirect", "valence_top_at": "Γ", "conduction_bottom_at": "zone-boundary point k = (0, 0.5, 1)", "least_direct_gap_eV": 2.73, "least_direct_gap_at": "zone-boundary point k = (0, 0.5, 1)", "band_gap_with_spin_orbit_eV": 1.61, "least_direct_gap_with_spin_orbit_eV": 2.52}, "ground_state": {"method": "r²SCAN+rVV10", "program": "our DFT code", "energy_above_hull_meV_per_atom": 0, "band_gap_eV": 1.53, "band_gap_with_spin_orbit_eV": 1.24, "magnetic_order_without_4f_moments": "none"}, "notes_on_the_results": {"notes": ["The gap with spin–orbit coupling is HSE06's, less the 0.29 eV that the coupling takes from the gap in VASP's r²SCAN on this structure. That is only an estimate, and may be too wide, since VASP's band edges weren't searched for. The least direct gap with it is estimated in the same way. The coupling can't be added in our DFT code, since our PAW files with 4f electrons in the core are only scalar-relativistic.", "The remaining notes are on the crystal's structure and ground state.", "The ground state's band edges weren't searched for again with spin–orbit coupling, so its gap with that may be too wide."]}, "run_times": {"this_property": ["Our DFT code, HSE06 single point with band energies (4 atoms, 64 k-points, bands at 2 k-points): 44 s on 16 vCPUs (Intel Xeon)."]}}